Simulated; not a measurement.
{"formula": "LiPr2AgO2Se2", "space_group": "P-4m2", "property": "effective masses", "method": {"name": "r²SCAN without spin–orbit coupling or phonons, as the bare bands' conductivity masses, averaged over each edge's carriers at 300 K", "program": "Our DFT code and BoltzTraP2 26.3.1", "known_error": "We have no test with 4f electrons in the core, and in our tests against HSE06 with spin–orbit coupling, r²SCAN's mean masses were 8% off for the electrons of 12 semiconductors and 13% off for the holes of nine, which were mostly too light."}, "notes": ["A carrier's mass is the harmonic mean over directions.", "The distance to the next band is the least at one k-point, among the states within 0.1 eV of the edge.", "Real 4f levels, which are left out, can lie within the gap, and then take the place of a band edge.", "The remaining notes are on the crystal's structure and ground state.", "Pr is calculated as trivalent, with its 4f electrons held in the core, so their moment and levels are left out. Its PAW file is pslibrary's, regenerated with an added f projector that was set by agreement with VASP.", "Pr's filled 4f level can really lie above the anions' bands, and narrow the gap greatly.", "r²SCAN puts Cu's and Ag's filled d levels too high, so such a compound's gap is typically 0.6 to 1.1 eV too narrow, and can close."], "values": {"electron_mass_mₑ": 0.33, "electron_masses_by_direction_mₑ": {"in the ab plane": 0.3, "along c": 0.41}, "electron_density_of_states_mass_mₑ": 0.32, "effective_density_of_conduction_states_at_300_K_per_cm3": 4.5e+18, "conduction_bottom_at": "Γ", "distance_to_the_next_conduction_band_eV": 0.48, "hole_mass_mₑ": 0.83, "hole_masses_by_direction_mₑ": {"in the ab plane": 0.64, "along c": 2.2}, "hole_density_of_states_mass_mₑ": 2.1, "effective_density_of_valence_states_at_300_K_per_cm3": 7.7e+19, "valence_top_at": "Γ", "distance_to_the_next_valence_band_eV": 0.0}, "structure": {"cell": {"a": 4.087, "c": 9.236}, "sites": [["Li", "1a", 0, 0, 0], ["Ag", "1b", 0.5, 0.5, 0], ["Pr", "2g", 0, 0.5, 0.3705], ["O", "1c", 0.5, 0.5, 0.5], ["O", "1d", 0, 0, 0.5], ["Se", "2g", 0, 0.5, 0.814]], "relaxed_in": "r²SCAN", "starting_structure": "a calculated one from the Open Quantum Materials Database"}, "ground_state": {"method": "r²SCAN", "program": "our DFT code", "energy_above_hull_meV_per_atom": 4, "magnetic_order_without_4f_moments": "none"}, "notes_on_the_results": {"notes": ["Two bands meet at the valence top, to within 5 meV."]}, "run_times": {"this_property": ["Our DFT code, r²SCAN single point with band energies, 4 runs (8 atoms, 64 k-points): from 5 s (bands at 1 k-point) to 25 s (bands at 146 k-points) on 4 vCPUs (AMD EPYC), summing to 56 s.", "Our DFT code, r²SCAN single point with band energies, 3 runs (8 atoms, 64 k-points): from 5 s (bands at 202 k-points) to 11 s (bands at 320 k-points) on 16 vCPUs, summing to 22 s.", "BoltzTraP2, band interpolation and Boltzmann transport (8 atoms, 5 bands, 523 irreducible k-points): 15 s on 4 vCPUs (AMD EPYC).", "Together these used 11 vCPU-minutes."]}}